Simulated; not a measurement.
{"formula": "Cu2Au4AlSb", "space_group": "R-3m", "property": "plasma frequency and Fermi velocity", "method": {"name": "r²SCAN", "program": "The DFT code and BoltzTraP2 26.3.1", "known_error": "In our tests on 28 metals, its plasma frequencies missed the measured ones by 13% in the median and were mostly too high, most of all in the magnets Fe and FeSn, at 1.7 and 2.6 times the measured."}, "notes": ["BoltzTraP2 interpolated the bands from 1248 irreducible k-points. The sums over the Fermi surface are at 300 K, without spin–orbit coupling. The plasma frequency is Drude's, unscreened. All electrons are taken to have one mean free path λ, which isn't calculated. Correlations that make electrons heavier are left out."], "values": {"plasma_frequency_eV": 6.45, "rms_fermi_velocity_1e5_m_per_s": 9.13, "resistivity_times_mean_free_path_1e-16_ohm_m2": 11.3, "lowest_plasma_frequency_eV": 6.38, "highest_plasma_frequency_eV": 6.59, "resistivity_times_mean_free_path_along_best_axis_1e-16_ohm_m2": 10.7, "resistivity_times_mean_free_path_along_worst_axis_1e-16_ohm_m2": 11.5}, "structure": {"cell": {"a": 4.37, "c": 24.896}, "sites": [["Cu", "6c", 0, 0, 0.2615], ["Au", "6c", 0, 0, 0.1071], ["Au", "6c", 0, 0, 0.3701], ["Al", "3a", 0, 0, 0], ["Sb", "3b", 0, 0, 0.5]], "relaxed_in": "r²SCAN", "starting_structure": "a calculated one from the Alexandria database"}, "ground_state": {"method": "r²SCAN", "program": "dft", "energy_above_hull_meV_per_atom": 102, "magnetic_order": "none"}, "notes_on_the_results": {"notes": ["The plasma frequency is 6.38 eV in the ab plane and 6.59 along c, with a root mean square of 6.45. On their own k-mesh, these sums have 0.33 states per eV and atom at the Fermi level.", "The resistivity times λ is 11.5 × 10⁻¹⁶ Ω m² in the ab plane and 10.7 along c, with a harmonic mean of 11.3."]}, "run_times": {"this_property": ["r²SCAN single point with band energies (8 atoms, 392 k-points, bands at 66 k-points): 16 s on 4 vCPUs (AMD EPYC).", "r²SCAN single point with band energies, 6 runs (8 atoms, 392 k-points): from 8 s (bands at 169 k-points) to 28 s (bands at 1,248 k-points) on 16 vCPUs, summing to 94 s.", "BoltzTraP2, band interpolation and Boltzmann transport, 4 runs (8 atoms, 5 bands): from 9 s (438 irreducible k-points) to 23 s (1,248 irreducible k-points) on 4 vCPUs (AMD EPYC), summing to 55 s.", "Together these used 30 vCPU-minutes."]}}